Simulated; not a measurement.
{"formula": "ZrPt4In", "space_group": "Cmcm", "property": "orbital make-up of the electronic states", "method": {"name": "r²SCAN, with Löwdin's projections of the states", "program": "our DFT code", "known_error": "In our tests on 61 crystals, our DFT code and VASP agreed within 0.05 eV on a centre and 1 point on a share nine times in ten, but another choice of orbitals often changes a share by 10 to 60% of itself, and typically moves a centre by 0.1 eV, or by 0.3 for an early metal's d and 0.7 for a metal's p."}, "notes": ["Our DFT code projects the states on free atoms' orbitals, made orthogonal by Löwdin's method, and our own script averages over energy, so counts and shares are approximate.", "A shell's centre is the mean energy of the middle 80% of its filled states, over all its element's atoms, and its marks are the means around their 10% and 90% points. Its count includes its share of the bonds, so a formally empty shell has one too.", "Energies are from the Fermi level, and states are counted down to −12 eV, or −17 for Zr 4d, In 5s and In 5p. A shell may have gaps between its marks, so its centre is a mean and needn't be a level. Weight in a distant band can pull a mark far out, and the centre too.", "Densities of states are of both spins, and are converged to about 5%, except beside narrow peaks and in dips. Those at the Fermi level are averaged over about 0.1 eV, so beside a steep edge they take in its tail.", "The rest of the states lies in shells that aren't named, such as most elements' outer s, or in no orbital, as between the atoms. Most metals' empty p shells aren't projected on, so their neighbours' counts and shares take in part of that weight.", "These states are calculated without spin–orbit coupling, which would split In 5p and Pt 5d."], "values": {"filled_shells": {"Zr 4d": {"electrons_per_atom": 2.8, "centre_eV": -3.57, "lower_mark_eV": -6.2, "upper_mark_eV": -0.8}, "Pt 5d": {"electrons_per_atom": 9.0, "centre_eV": -3.46, "lower_mark_eV": -5.7, "upper_mark_eV": -1.3}, "In 5s": {"electrons_per_atom": 1.2, "centre_eV": -5.69, "lower_mark_eV": -8.4, "upper_mark_eV": -1.5}, "In 5p": {"electrons_per_atom": 2.0, "centre_eV": -3.61, "lower_mark_eV": -7.2, "upper_mark_eV": -0.7}}, "states_at_the_fermi_level_per_eV_per_atom": 0.29, "mean_states_per_eV_per_atom_in_ranges_from_the_fermi_level": {"−1.5 to 0 eV": 0.68, "−0.3 to 0 eV": 0.31, "0 to 0.3 eV": 0.28, "0 to 1.5 eV": 0.29}, "shares_at_the_fermi_level_percent": {"Pt 5d": 36, "Zr 4d": 20, "In 5p": 18, "In 5s": 2, "the rest": 25}, "states_at_the_fermi_level_per_eV_per_atom_of_its_element": {"Zr 4d": 0.34, "Pt 5d": 0.15, "In 5s": 0.027, "In 5p": 0.32}}, "structure": {"cell": {"a": 4.018, "b": 18.914, "c": 5.601}, "sites": [["Zr", "4c", 0, 0.4198, 0.25], ["Pt", "4a", 0, 0, 0], ["Pt", "4c", 0, 0.5721, 0.25], ["Pt", "8f", 0, 0.1495, 0.0029], ["In", "4c", 0, 0.7285, 0.25]], "relaxed_in": "r²SCAN", "starting_structure": "a calculated one from the Alexandria database"}, "ground_state": {"method": "r²SCAN", "program": "our DFT code", "energy_above_hull_meV_per_atom": 58, "magnetic_order": "none"}, "notes_on_the_results": {"notes": ["Within 1.5 eV of the Fermi level the density of states, per eV and atom and averaged over about 0.1 eV, is highest (0.92) at −1.35 eV. Within 1.5 eV of the Fermi level it is lowest (0.21) at +0.75 eV."]}, "run_times": {"this_property": ["Our DFT code, r²SCAN single point with density of states (12 atoms, 567 k-points, 3,468-point k-mesh for the density of states): 51 s on 16 vCPUs (AMD EPYC)."]}}